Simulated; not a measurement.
{"formula": "BaGdSi4N7", "space_group": "P6_3mc", "property": "electric field gradients and quadrupole couplings", "method": {"name": "r²SCAN", "program": "dft", "known_error": "In our tests on 74 crystals, none a known magnet or with a U, 83 quadrupole couplings lay typically 10% from the measured ones, but small ones can be far off, and in four salts with nearly degenerate d orbitals Fe's Mössbauer splittings were mostly 1.6 to 3 times too large."}, "notes": ["The gradients are for atoms at rest. Vzz is the tensor's principal value of largest size. A coupling is the size of eQVzz/h, for the isotope's tabulated quadrupole moment Q (Stone, IAEA, INDC(NDS)-0833, 2021). A site's number counts its element's sites in the structure's order.", "Spin–orbit coupling is left out, which can move the gradients at and beside Gd. In our tests it moved some heavy elements' by next to nothing, and Bi's in Bi₂Se₃ by over half.", "The gradient at Gd is less sure than the known error says: in our tests on three metals, Gd's was 0.4 to 1.6 times the measured one.", "The gradients are those of the magnetic state, whose order, uneven filling of the orbitals or slight distortion can give a site a gradient or an asymmetry that the structure's symmetry forbids. Where it makes a site's atoms differ, the largest is given. An NQR line leaves out the hyperfine field of that order, which would split it.", "The remaining notes are on the crystal's structure and ground state.", "The gap in r²SCAN is typically 20 to 30% too narrow, by our tests.", "r²SCAN can choose the wrong magnetic order, or give one to a crystal that really has none."], "caution": "The crystal's structure or ground state is in some doubt; see the notes after the results.", "structure": {"cell": {"a": 6.088, "c": 9.919}, "sites": [["Ba", "2b", "1/3", "2/3", 0], ["Gd", "2b", "1/3", "2/3", 0.373], ["Si", "2a", 0, 0, 0.452], ["Si", "6c", 0.1743, 0.8257, 0.6828], ["N", "2a", 0, 0, 0.2613], ["N", "6c", 0.1513, 0.8487, 0.5121], ["N", "6c", 0.4864, 0.5136, 0.7339]], "relaxed_in": "r²SCAN", "starting_structure": "a guess, made by putting other elements into another crystal's structure, and relaxing or resizing it with learned potentials"}, "values": {"sites": {"Ba": {"Vzz_1e21_V_per_m2": -0.07, "asymmetry": 0.0, "isotope": "137Ba", "quadrupole_coupling_size_MHz": 0.401, "highest_NQR_line_MHz": 0.201}, "Gd": {"Vzz_1e21_V_per_m2": -3.46, "asymmetry": 0.0, "isotope": "155Gd", "quadrupole_coupling_size_MHz": 106, "highest_NQR_line_MHz": 53.2}, "Si1": {"Vzz_1e21_V_per_m2": 4.01, "asymmetry": 0.0}, "Si2": {"Vzz_1e21_V_per_m2": 5.8, "asymmetry": 0.31}, "N1": {"Vzz_1e21_V_per_m2": -0.62, "asymmetry": 0.0, "Vzz_axis": "along c (towards a neighbouring Si)", "isotope": "14N", "quadrupole_coupling_size_MHz": 0.306, "highest_NQR_line_MHz": 0.23}, "N2": {"Vzz_1e21_V_per_m2": 2.93, "asymmetry": 0.04, "Vzz_axis": "at 48° to its shortest bond (to Si)", "isotope": "14N", "quadrupole_coupling_size_MHz": 1.45, "highest_NQR_line_MHz": 1.1}, "N3": {"Vzz_1e21_V_per_m2": 3.62, "asymmetry": 0.2, "Vzz_axis": "at right angles to c", "isotope": "14N", "quadrupole_coupling_size_MHz": 1.79, "highest_NQR_line_MHz": 1.43}}}, "ground_state": {"method": "r²SCAN", "program": "dft", "energy_above_hull_meV_per_atom": 10, "magnetic_order": "ferromagnetic", "kind_of_order_is_decided_in_this_method": false}, "notes_on_the_results": {"notes": ["By Löwdin's projections, N1's p orbital along the axis of Vzz holds 1.46 electrons, and the two across it 1.46 each on average; N2's p orbital along the axis of Vzz holds 1.41 electrons, and the two across it 1.56 each on average; N3's p orbital along the axis of Vzz holds 1.40 electrons, and the two across it 1.56 each on average. These counts move charge from anions to cations, so they compare only between sites with like neighbours, and to about 0.03 electron. In our tests an imbalance of under 0.2 electron followed the gradient poorly.", "The remaining notes are on the crystal's structure and ground state.", "The magnetic order is undecided, since the lowest states are too close to rank with confidence.", "The gap depends on the order: in r²SCAN and on the same k-points, another state, with opposed spins and no net moment, has a gap that is 0.07 eV wider."]}, "run_times": {"this_property": ["r²SCAN single point with electric field gradients (26 atoms, 144 k-points, spin-polarised): 38 s on 16 vCPUs (Intel Xeon).", "r²SCAN single point (26 atoms, 144 k-points, spin-polarised): 26 s on 16 vCPUs (AMD EPYC).", "Together these used 17 vCPU-minutes."]}}